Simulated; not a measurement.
{"formula": "PrO(NO3)", "space_group": "Aem2", "property": "band gap", "method": {"name": "HSE06, without phonons or spin–orbit coupling", "program": "our DFT code", "known_error": "In our tests on crystals other than halides to which it gave 4 to 6 eV, HSE06 missed 14 measured band gaps by 0.4 eV on average, nearly always too narrow, and 28 edges of absorption by as much, either way."}, "notes": ["The nitrate ion also absorbs light near 4.1 eV, by an excitation within the ion, which a band gap leaves out (in water at 303 nm: Holliman et al., 2017, Sci. Rep. 7, 11105).", "HSE06's band edges were sought on its k-mesh, at points where the ground state's bands lie at or near their edges, and where its own levels pointed to a narrower gap. So a place that symmetry doesn't fix is usually taken from those bands, and is only rough.", "Real 4f levels can lie within the gap, and absorb light below it.", "Coordinates of k are in the reciprocal axes of the conventional cell.", "The remaining notes are on the crystal's structure and ground state.", "Pr is calculated as trivalent, with its 4f electrons held in the core, so their moment and levels are left out. Its PAW file is pslibrary's, regenerated with an added f projector that was set by agreement with VASP.", "Pr's filled 4f level can really lie above the anions' bands, and narrow the gap greatly. Pr₂O₃'s measured optical gap is 3.9 eV (quoted by Boust et al., arXiv:2110.00400), while in our test HSE06 gave 5.3 with Pr's 4f shell frozen."], "caution": "The crystal's structure or ground state is in some doubt; see the notes after the results.", "values": {"band_gap_eV": 4.68, "gap_type": "indirect", "valence_top_at": "near k = (0.46, 0, 0.57)", "conduction_bottom_at": "zone-boundary point k = (0.5, 0, 1)", "least_direct_gap_eV": 4.84, "least_direct_gap_at": "zone-boundary point k = (0.5, 0, 1)"}, "structure": {"cell": {"a": 9.339, "b": 5.772, "c": 5.826}, "sites": [["Pr", "4c", 0.13, 0.25, 0], ["N", "4c", 0.3592, 0.25, 0.3952], ["O", "4a", 0, 0, 0.2413], ["O", "4c", 0.4614, 0.25, 0.5188], ["O", "8d", 0.2999, 0.0631, 0.3228]], "relaxed_in": "r²SCAN+rVV10", "starting_structure": "a calculated one, made by putting other elements into a structure from the Materials Project or the Crystallography Open Database and relaxing it with the learned potential PET-OMat"}, "ground_state": {"method": "r²SCAN+rVV10", "program": "our DFT code", "energy_above_hull_meV_per_atom": 37, "band_gap_eV": 3.48, "magnetic_order_without_4f_moments": "none"}, "notes_on_the_results": {"notes": ["The remaining notes are on the crystal's structure and ground state.", "The crystal lies 37 meV per atom above another structure of this formula, one built by analogy with a form of YNO₄, in space group Pcca."]}, "run_times": {"this_property": ["Our DFT code, HSE06 single point with band energies (12 atoms, 36 k-points, bands at 6 k-points): 51 s on 16 vCPUs (Intel Xeon)."]}}